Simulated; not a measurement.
{"formula": "Zn2Sn2As3P", "space_group": "C2", "property": "point defect", "of": {"defect": "interstitial H"}, "method": {"name": "r²SCAN+rVV10 supercell at one k-point, searched from several starting structures in PBEsol, corrected for its size, and set against HSE06's band edges", "program": "VASP 6.6.1, with our DFT code for the band edges and the permittivity, and pydefect 0.10.1 for the correction", "known_error": "Hydrogen's levels were 0.07 eV from measured ones on average in eight semiconductors; formation energies were 0.5 eV off for Schottky and Frenkel pairs, nearly all in halides, and a like calculation of neutral oxygen vacancies was 0.8 eV off."}, "notes": ["Charges from +1 to −3 were calculated, in a supercell of 48 atoms whose images lie 10.8 Å apart. There, at one mean-value k-point, away from Γ, VASP relaxed 18 defect structures with PBEsol, and then, with r²SCAN+rVV10, the best at each charge that the defect held. A relaxation stops, often at its first step in the second functional, once it is predicted to gain under 4 meV more in the first or 8 meV in the second, and that gain is counted. One that runs out of steps may have up to 50 meV left. The size correction (after Kumagai and Oba) uses a static permittivity of 14.5 to 15.1 by axis.", "H₂ is taken as no richer than at 1000 K and 1 bar, and all else is at 0 K.", "Only its likeliest places were calculated, so a lower one may have been missed. Only the nearest neighbours are listed, so longer bonds may be left out."], "caution": "Some of these results are doubtful; see the notes after them.", "values": {"host_band_gap_eV": 0.97, "stable_charges": [1, -1], "transition_levels": [{"charges": "+1/-1", "above_valence_band_eV": 0.85, "below_conduction_band_eV": 0.12}], "formation_energy_with_fermi_level_at_valence_band_top_eV": {"+1": 1.02, "-1": 2.72}, "formation_energy_with_fermi_level_in_mid_gap_eV": 1.5, "growth_for_these_energies": {"favours_the_defect": "most", "chemical_potentials_from_elements_at_0_K_eV": {"H": -0.71}, "in_equilibrium_with": ["H₂ gas at 1000 K and 1 bar"]}}, "structure": {"cell": {"a": 12.968, "b": 5.792, "c": 5.775, "beta": 116.44}, "sites": [["Zn", "4c", 0.1206, 0, 0.8604], ["Sn", "4c", 0.1244, 0.4877, 0.3776], ["As", "2a", 0, 0.7662, 0], ["As", "4c", 0.2499, 0.7416, 0.7769], ["P", "2b", 0, 0.2252, 0.5]], "relaxed_in": "r²SCAN+rVV10", "starting_structure": "a calculated one from the Open Quantum Materials Database"}, "ground_state": {"method": "r²SCAN+rVV10", "program": "our DFT code", "energy_above_hull_meV_per_atom": 2, "magnetic_order": "none"}, "notes_on_the_results": {"notes": ["Aligned by the mean electrostatic potential, HSE06's valence-band top lies 0.19 eV below r²SCAN+rVV10's, and its conduction-band bottom 0.21 eV above r²SCAN+rVV10's, whose gap is 0.57 eV with the supercell's settings. These values leave out spin–orbit coupling, which narrows the ground state's gap by 0.07 eV. Unless it is said below, a deep level stays put while those edges move, so its depth changes by that edge's shift.", "The level (+1/−1) takes more than one electron at once (negative U), and there the charge 0 lies 0.12 eV higher by a hydrogen-like estimate.", "At a charge of +1, it has 1 P at 1.39 Å. At a charge of −1, it has 2 Sn at 2.05 Å.", "With the Fermi level at the valence-band top, the formation energy is 4.85 eV at a charge of −2 and 6.81 eV at −3. By these runs those charges are never stable, and in a larger cell the defect may not keep them.", "The remaining notes are on the crystal's structure and ground state.", "At its size, the gap in r²SCAN+rVV10 is typically 20 to 40% too narrow, by our tests, and can be under half the real one."]}, "run_times": {"this_property": ["Our DFT code, r²SCAN single point, 2 runs (8 atoms): 11 s (48 k-points) and 22 s (200 k-points) on 4 vCPUs (AMD EPYC).", "Our DFT code, r²SCAN single point with band energies (8 atoms, 135 k-points, bands at 172 k-points): 15 s on 16 vCPUs (AMD EPYC).", "Our DFT code, r²SCAN single point with band energies, 2 runs (8 atoms): 12 s (5×5×5 k-mesh, bands at 4 k-points) and 19 s (135 k-points, bands at 5 k-points) on 4 vCPUs (AMD EPYC).", "Our DFT code, HSE06 single point with band energies (8 atoms, 75 k-points, bands at 3 k-points): 1.9 min on 16 vCPUs (AMD EPYC).", "Our DFT code, r²SCAN DFPT Γ-point phonons, permittivity and Born charges with their ground state (8 atoms, 200 k-points, further k-points of its own for the field's response): 3.7 min on 16 vCPUs (AMD EPYC).", "pydefect, finite-size charge corrections, 20 runs: 1 to 3 s each on 4 vCPUs (AMD EPYC), summing to 48 s.", "Its runs, timed or not, include those on the perfect crystal, and any on an element, but not those behind its hull of competing phases."]}}